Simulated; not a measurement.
{"formula": "MgSO4·H2O", "space_group": "C2/c", "property": "point defect", "of": {"defect": "Li on Mg's site"}, "method": {"name": "r²SCAN supercell at one k-point, searched from several starting structures in PBEsol, relaxed in VASP, given its energies by single points in our DFT code, corrected for its size, and set against HSE06's band edges", "program": "VASP 6.6.1 for the supercells' structures, with our DFT code for their energies, our DFT code for the band edges and the permittivity, and pydefect 0.10.1 for the correction", "known_error": "Twenty-four acceptors' levels were 0.26 eV from measured ones on average, and mostly too deep, and localised holes were up to 0.8 eV too deep; formation energies were 0.5 eV off for Schottky and Frenkel pairs, nearly all in halides, and a like calculation of neutral oxygen vacancies was 0.8 eV off. All those tests but the oxygen vacancies' had VASP's energies for the supercells, and not our DFT code's. The cells weren't relaxed again in our DFT code, which would usually change the energies only slightly. A capture's relaxation and emission peak are more sensitive to that."}, "notes": ["Charges from +1 to −1 were calculated, in a supercell of 90 atoms whose images lie 10.3 Å apart. There, at one mean-value k-point, away from Γ, VASP relaxed eight defect structures with PBEsol, and then, with r²SCAN, the best at each charge that the defect held. A relaxation stops, often at its first step in the second functional, once it is predicted to gain under 4 meV more in the first or 8 meV in the second, and that gain is counted. One that runs out of steps may have up to 50 meV left. The size correction (after Kumagai and Oba) uses a static permittivity of 4.5 to 7.8 by axis.", "The remaining notes are on the crystal's structure and ground state.", "The gap in r²SCAN is typically 20 to 30% too narrow, by our tests."], "caution": "Some of these results are doubtful; see the notes after them.", "values": {"host_band_gap_eV": 7.67, "stable_charges": [0, -1], "further_charges_may_be_stable": true, "transition_levels": [{"charges": "0/-1", "above_valence_band_eV": 2.02, "below_conduction_band_eV": 5.65, "kind": "hole localised at the defect"}], "formation_energy_with_fermi_level_at_valence_band_top_eV": {"0": 0.95, "-1": 2.97}, "formation_energy_with_fermi_level_in_mid_gap_eV": -0.86, "growth_for_these_energies": {"favours_the_defect": "most", "chemical_potentials_from_elements_at_0_K_eV": {"Li": -3.92, "Mg": -6.52}, "in_equilibrium_with": ["O₂ gas at 1000 K and 1 bar", "solid (H₅O₂)₂(SO₄) from the Materials Project", "solid Li₂SO₄ from the Materials Project", "solid Mg(HSO₄)₂·H₂O from the Materials Project"]}, "unpaired_electrons": {"0": 1, "-1": 0}, "capture_of_a_carrier": {"charge_before": 0, "captures": "electron", "zero_phonon_line_eV": 5.65, "relaxation_energy_eV": 1.42, "mean_phonon_energy_meV": 102, "huang_rhys_factor": 14.0, "classical_barrier_to_nonradiative_capture_eV": 3.15, "emission_peak_if_radiative_eV": 4.23, "emission_width_at_300_K_eV": 0.91}}, "structure": {"cell": {"a": 6.783, "b": 7.775, "c": 7.507, "beta": 116.09}, "sites": [["Mg", "4c", 0.25, 0.25, 0], ["H", "8f", 0.0875, 0.0439, 0.7057], ["S", "4e", 0, 0.4113, 0.25], ["O", "4e", 0, 0.8812, 0.25], ["O", "8f", 0.0259, 0.3037, 0.1013], ["O", "8f", 0.1972, 0.477, 0.8466]], "relaxed_in": "r²SCAN", "starting_structure": "a measured one from the Crystallography Open Database"}, "ground_state": {"method": "r²SCAN", "program": "our DFT code", "energy_above_hull_meV_per_atom": 0, "magnetic_order": "none"}, "notes_on_the_results": {"notes": ["Aligned by the mean electrostatic potential, HSE06's valence-band top lies 0.86 eV below r²SCAN's, and its conduction-band bottom 0.39 eV above r²SCAN's, whose gap is 6.43 eV with the supercell's settings. Unless it is said below, a deep level stays put while those edges move, so its depth changes by that edge's shift.", "The formation energies and levels are from single points in our DFT code with r²SCAN, at the same k-point, on the structures that VASP relaxed: the perfect cell's and the defect's at charges of +1, 0 and −1, and also as the trapped hole distorts it. The elements' energies are our DFT code's too, as the chemical potentials are. The structures, the spins, the orbitals that decide which states count and the relaxation that follows a capture are VASP's. So are r²SCAN's own gap and band edges above, and the energy by which the perfect crystal traps a carrier, which therefore compares only roughly with the energies here.", "At the level (0/−1) the hole is localised on a pair of O that were 2.41 Å apart. Its energy is taken from the orbital that it empties, in the distorted cell with that orbital filled, since r²SCAN would spread it out, and moves with the valence-band top from r²SCAN to HSE06. It isn't known whether the defect can turn positive, since no starting structure put a second hole into the first one's distortion.", "At a charge of −1, it has 6 O at 2.06 to 2.20 Å and 2 H at 2.51 Å, where Mg had 6 O at 2.02 to 2.15 Å and 2 H at 2.55 Å. At a charge of 0 the defect has the localised hole. It is shared by two O, which close from 2.41 to 2.25 Å and hold 62% and 27% of its orbital.", "At a charge of 0 the defect can capture an electron from the conduction-band bottom, which frees 5.65 eV. The atoms then move, by 2.0 amu^½ Å in mass-weighted distance, and give 1.42 eV to phonons, so the emission peaks at 4.23 eV. Of that relaxation, 0.44 eV is the correction for the cell's size, mostly for the ions' polarisation beyond it. The motion and its forces are only those within the cell. By the forces that set off that motion, the phonons' mean energy is 102 meV, and so the Huang–Rhys factor is 14. That makes the band 0.90 eV wide at half its height in the cold, and 0.91 eV at 300 K. The two states' parabolas cross 3.1 eV up, which is the classical barrier to capture without light. Any error in HSE06's gap passes into these energies. Stiff modes rule the phonons' mean energy, so the Huang–Rhys factor is a lower bound. The electron is taken from its band's edge, though by this method it first traps itself in this crystal, by 1.96 eV, which would lower the zero-phonon line by as much. In our tests in GaN, this method's emission peaks were 0.15 to 0.9 eV too low.", "By this method a hole also traps itself in the perfect crystal, by 0.91 eV, so no more than the rest of its depth binds it to the defect.", "H₂ and O₂ are taken as no richer than at 1000 K and 1 bar, and all else is at 0 K. With the Fermi level less than 4.70 eV below the conduction-band bottom its energy is below zero, so it would form until it had pushed the Fermi level back.", "Only the nearest neighbours are listed, so longer bonds may be left out. HSE06 often makes so wide a gap too narrow, by a few tenths of an eV or, in the widest, by over 2 eV, so levels may lie further from one edge or both than is given, and one just inside the true gap may be missed. The edges' error also passes into the formation energies of charged states, and of those with a shallow or localised carrier."]}, "run_times": {"this_property": ["Our DFT code, r²SCAN single point (18 atoms, 63 k-points): 14 s on 4 vCPUs (Intel Xeon).", "Our DFT code, HSE06 single point (18 atoms, 30 k-points): 28 s on 16 vCPUs (Intel Xeon).", "Our DFT code, r²SCAN single point with band energies (18 atoms, 135 k-points, bands at 4 k-points): 21 s on 4 vCPUs (Intel Xeon).", "Our DFT code, r²SCAN DFPT Γ-point phonons, permittivity and Born charges with their ground state (18 atoms, 63 k-points, further k-points of its own for the field's response): 24 s on 16 vCPUs (AMD EPYC).", "pydefect, finite-size charge corrections, 15 runs: 2 to 5 s each on 4 vCPUs (AMD EPYC), summing to 39 s.", "Our DFT code, r²SCAN single point, 5 runs (90 atoms, 1 k-point): from 26 s to 61 s (spin-polarised) on 4 vCPUs (Intel Xeon), summing to 3.0 min.", "Our DFT code, r²SCAN single point with band energies (18 atoms, 135 k-points, bands at 15 k-points): 26 s on 4 vCPUs (Intel Xeon).", "Its runs, timed or not, include those on the perfect crystal, and any on an element, but not those behind its hull of competing phases."]}}